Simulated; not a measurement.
{"formula": "YSc2S4", "space_group": "Cmcm", "property": "band gap", "method": {"name": "HSE06, without phonons or spin–orbit coupling", "program": "dft", "known_error": "In our tests HSE06 closed several narrow gaps, of up to 0.3 eV, and an optical one of 0.75 eV. A zero can also be false where the real crystal has a lower symmetry."}, "notes": ["The calculation keeps the crystal's symmetry, so it could miss a gap that needs orbitals or charges to order, or atoms to pair."], "values": {"band_gap_eV": 0.0}, "structure": {"cell": {"a": 3.686, "b": 12.179, "c": 12.655}, "sites": [["Y", "4c", 0, 0.1228, 0.25], ["Sc", "8f", 0, 0.3718, 0.0653], ["S", "4a", 0, 0, 0], ["S", "4c", 0, 0.458, 0.25], ["S", "8f", 0, 0.2727, 0.6178]], "relaxed_in": "r²SCAN", "starting_structure": "a calculated one from the Alexandria database"}, "ground_state": {"method": "r²SCAN", "program": "dft", "energy_above_hull_meV_per_atom": 19, "band_gap_eV": 0.0, "magnetic_order": "none"}, "run_times": {"this_property": ["HSE06 single point with band energies (14 atoms, 96 k-points, bands at 2 k-points): 5.0 min on 16 vCPUs (AMD EPYC)."]}}